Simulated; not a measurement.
{"formula": "Na2O2", "space_group": "P-62m", "property": "relaxed structure and ground state", "method": {"name": "RPBE", "program": "dft", "in_general": "The crystal is relaxed with density functional theory in a plane-wave PAW code, using RPBE, a GGA functional, with spin. DFT starts from a learned potential's guess (PET-MAD or PET-OMat) where that lies near the starting structure, and from the starting structure too where the guess goes far. A few collinear magnetic orders are tried wherever a moment survives, and the relaxation keeps the starting symmetry unless such an order lowers it. All this is at 0 K, for perfectly ordered crystals, without zero-point energy, spin–orbit coupling, a Hubbard U or long-range dispersion forces."}, "notes": ["Its formula, as written here, counts as 2 formula units."], "values": {"volume_Å3_per_atom": 13.65, "density_g_per_cm3": 2.37, "formation_energy_eV_per_atom": -0.944, "band_gap_eV": 1.83, "least_direct_gap_eV": 2.2, "magnetic_order": "none"}, "structure": {"cell": {"a": 6.402, "c": 4.615}, "sites": [["Na", "3f", 0.3022, 0, 0], ["Na", "3g", 0.6369, 0, 0.5], ["O", "2e", 0, 0, 0.3321], ["O", "4h", "1/3", "2/3", 0.1694]], "relaxed_in": "RPBE", "starting_structure": "a measured one from the Crystallography Open Database", "before_relaxation": {"space_group": "P-62m", "cell": {"a": 6.22, "c": 4.47}, "sites": [["Na", "3f", 0.276, 0, 0], ["Na", "3g", 0.634, 0, 0.5], ["O", "2e", 0, 0, 0.333], ["O", "4h", "1/3", "2/3", 0.167]]}}, "measured": ["Measured at an unlisted temperature: a = 6.220 Å and c = 4.470 Å (Tallman et al., Journal of the American Chemical Society 79, 2979, 1957; COD 4124685). The relaxed volume is 9.4% larger. In the measured cell, the relaxed fractional coordinates put every atom within 0.17 Å of its measured place."], "notes_on_the_results": {"notes": ["Relaxed Na₂O₂ (its formula unit is taken as NaO): space group P-62m, 12 atoms in the primitive cell, 13.65 Å³ per atom, 2.37 g/cm³", "Neighbours: Na1 has 6 O (4 at 2.37 and 2 at 2.47 Å). Na2 has 6 O (2 at 2.45 and 4 at 2.55 Å). O1 has 1 O at 1.55 Å and 6 Na (3 at 2.45 and 3 at 2.47 Å). O2 has 1 O at 1.56 Å and 6 Na (3 at 2.37 and 3 at 2.55 Å). The shortest Na–Na distance is 3.15 Å.", "DFT ends in this structure both from the starting structure and from a learned potential's guess.", "Formation energy: −0.944 eV per atom, from bcc Na (space group Im-3m) and O₂ molecules.", "Magnetism: no moments survive from a start with parallel spins.", "Band gap (RPBE): 1.83 eV, indirect, from Γ to A. The least direct gap is 2.20 eV, at A."]}, "run_times": {"this_calculation": ["RPBE single point, 3 runs (12 atoms): from 7 s (80 k-points, spin-polarised) to 11 s (288 k-points) on 4 vCPUs (Intel Xeon), summing to 25 s.", "RPBE relaxation, 2 runs (12 atoms, 80 k-points): 7 s (5 steps) and 10 s (7 steps) on 4 vCPUs (AMD EPYC).", "RPBE single point with band energies, 3 runs (12 atoms, 80 k-points): from 6 s (bands at 13 k-points) to 10 s (bands at 64 k-points) on 4 vCPUs (Intel Xeon), summing to 22 s.", "Together these used 4.3 vCPU-minutes."]}}